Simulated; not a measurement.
{"formula": "KInI2", "space_group": "P4/mmm", "property": "relaxed structure and formation energy", "method": {"name": "r²SCAN+rVV10", "program": "our DFT code"}, "notes": ["A learned potential took the relaxation's first steps, and DFT finished it. No distortion of lower symmetry was looked for, except any that an order of spins or orbitals brings, so the crystal may be unstable against one.", "The values with spin–orbit coupling rest on a further run, with no atom moved. All the others leave it out. In our tests on six compounds, our DFT code and VASP differed by 0.01 eV per atom on average in the coupling's effect on the formation energy.", "The hull is built from a list of measured and predicted phases of these elements, in the same method. Most of those were relaxed by a learned potential and then loosely by DFT, which in a few left the potential's cell as it was.", "A label such as I1 counts that element's sites, in the structure's order.", "The formation energy is relative to bcc K, fcc In and solid I₂.", "Our list of phases has no other structure of this formula, so none was compared.", "The gap of a halide in r²SCAN+rVV10 is typically 25 to 35% too narrow, by our tests."], "values": {"formation_energy_eV_per_atom": -1.077, "energy_above_hull_meV_per_atom": 30, "cohesive_energy_eV_per_atom": 2.7, "band_gap_eV": 1.59, "gap_is_direct": true, "least_direct_gap_eV": 1.59, "density_g_per_cm3": 4.05, "volume_Å3_per_atom": 41.79, "magnetic_order": "none", "formation_energy_with_spin_orbit_eV_per_atom": -1.062, "band_gap_with_spin_orbit_eV": 1.51, "least_direct_gap_with_spin_orbit_eV": 1.51, "dimensions_of_bonding": 3, "is_polar": false, "nearest_neighbours_Å": {"In–I": 3.47, "K–I": 3.47}, "neighbours": {"K": "6 I at 3.47 Å [KI₆ octahedron]", "In": "6 I at 3.47 Å [InI₆ octahedron]", "I1": "2 K at 3.47 Å and 4 In at 3.47 Å", "I2": "2 In at 3.47 Å and 4 K at 3.47 Å"}, "lowest_mixture_of_other_formulas": [{"formula": "InI", "space_group": "Cmcm", "share_of_atoms": 0.5, "formation_energy_eV_per_atom": -0.522, "structure_is_from": "the Materials Project"}, {"formula": "KI", "space_group": "Fm-3m", "share_of_atoms": 0.5, "formation_energy_eV_per_atom": -1.693, "structure_is_from": "the Materials Project"}], "energy_above_that_mixture_meV_per_atom": 30}, "structure": {"cell": {"a": 4.908, "c": 6.939}, "sites": [["K", "1a", 0, 0, 0], ["In", "1d", 0.5, 0.5, 0.5], ["I", "1b", 0, 0, 0.5], ["I", "1c", 0.5, 0.5, 0]], "relaxed_in": "r²SCAN+rVV10", "before_relaxation": {"source": "a calculated one from the Open Quantum Materials Database", "space_group": "P4/mmm", "cell": {"a": 5.02, "c": 7.092}, "sites": [["K", "1a", 0, 0, 0], ["In", "1d", 0.5, 0.5, 0.5], ["I", "1b", 0, 0, 0.5], ["I", "1c", 0.5, 0.5, 0]]}}, "notes_on_the_results": {"notes": ["Through its 6 I, In shares edges with 4 In, and corners with 6 In (In–I–In 180°). That count leaves out K.", "No moments survive from a start with parallel spins.", "The band gap is direct, at R."], "on_the_method": {"known_error": "On compounds with a large volume per atom in our tests, it missed measured formation enthalpies by 0.06 eV per atom and volumes by 1.7% on average. Its competing phases and elements may have used any of our builds. Put on one zero, their energies agreed within 0.13 meV per atom in nine of ten, but about one magnetic run in fifty ended in another state."}}, "run_times": {"relaxation_and_ground_state": ["The learned potential PET-MAD, first guess at the structure, which DFT may not use (4 atoms): 10 s on 4 vCPUs (AMD EPYC).", "Our DFT code, r²SCAN+rVV10 single point, 2 runs (4 atoms): 5 s (36 k-points) and 12 s (64 k-points, spin-polarised) on 4 vCPUs (Intel Xeon).", "Our DFT code, r²SCAN+rVV10 relaxation, 2 runs (4 atoms): 10 s (64 k-points, 5 steps) and 14 s (216 k-points, 4 steps) on 4 vCPUs (Intel Xeon).", "Our DFT code, r²SCAN+rVV10 single point with band energies, 3 runs (4 atoms, 64 k-points): from 4 s (bands at 8 k-points) to 10 s (bands at 59 k-points) on 4 vCPUs (Intel Xeon), summing to 23 s.", "Our DFT code, r²SCAN+rVV10+SOC single point with band energies (4 atoms, 36 k-points, bands at 9 k-points): 8 s on 4 vCPUs (Intel Xeon).", "Together these used 5.5 vCPU-minutes."]}}